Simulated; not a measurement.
{"fragment": "Mo(acac)2", "formula": "MoC10H14O4", "abbreviations": {"acac": "acetylacetonate, C5H7O2"}, "face": "Mo(110)", "about": "Part of a network of reactions for the thermal atomic layer deposition of Mo on itself. The slab was cut from the crystal at rev-vdW-DF2's lattice (a = 3.149 Å), and is 6.7 Å thick, with its lowest 50% of atoms held. In rev-vdW-DF2's tests of this slab with Cl, CO and an adatom, a finer k-mesh than the energies' moved an energy of adsorption by up to 0.03 eV (1.5%), a wider cell (where the site was the same) by 0.02 eV (0.8%), and more held layers by 0.02 eV (0.9%), where the percentages are of those energies' mean size. ", "method": "Plane-wave PAW DFT. rev-vdW-DF2 made the structures and vibrations, from starts that learned potentials proposed, and r²SCAN+rVV10, optB88-vdW and RPBE are single points on those structures. optB88-vdW is close kin to rev-vdW-DF2, so their agreement shows little, and RPBE has no dispersion, so it binds large fragments too weakly. A star marks what is adsorbed. Each fragment is alone in its cell on a clean face, where a film that grows is crowded and rough. Energies are electronic, with no zero-point energy unless they say so. The slab is Mo100, with its lowest 50 atoms held, in a cell of 1.75 nm² by 25 Å, with a dipole correction. Its k-mesh is 2×2 shifted for structures and 3×3 for energies, which are extrapolated from a Gaussian smearing of 0.2 eV. Each energy had a search for lower electronic states. rev-vdW-DF2's also tested for a magnet, and the other methods have spin only where it found one. Free molecules and solids were relaxed in rev-vdW-DF2 too, in cells and meshes of their own, and each method has one cutoff for them and the slab. Atoms count as bonded within 1.22 times the sum of their covalent radii plus 0.1 Å, and hollows of different stacking aren't told apart. Wavenumbers are with the slab held still, so by the reduced mass the stretch of a bond to one of its atoms is too low, by up to about half where that atom is much the lighter.", "search": "The learned potential PET-MAD relaxed 112 starts, which were made by docking it at random sites. It then tried 96 changes to the lowest. Another learned potential relaxed 144 more starts. DFT relaxed 4 of the proposed structures.", "known_errors": ["Against 9 binding energies of H, O and small molecules on Ru, Rh and Ir, derived from measurements, the mean absolute error was 0.33 eV (29% of the mean size) in rev-vdW-DF2, 0.49 (43%) in r²SCAN+rVV10, 0.33 (29%) in optB88-vdW and 0.29 (25%) in RPBE. In rev-vdW-DF2, all of them were too strong. RPBE's error is mostly that of NH₃ and two alkanes, which it binds too weakly or not at all. In rev-vdW-DF2, 7 differences between them of over 0.2 eV (0.61 on average) were 25% off, and 100% had the right sign. So rev-vdW-DF2 missed our pass mark (0.2 eV and 25%, with differences under 50% off and 85% right in sign). Trends between faces are barely tested. No measured case had a halogen, a precursor or a large ligand, or was on Mo or a compound.", "In all 26 whole reactions that were checked against tabulated enthalpies (of metal halides, carbonyls and RuO₄), all four methods put the way from the gaseous precursor to the film too far uphill, by a mean 1.6 to 1.9 eV a molecule (47% to 57% of the mean size). Their spread doesn't show this error, and how it's shared among the steps is unknown.", "A random 75 early fragments were searched again, about three times as hard and from another seed. In rev-vdW-DF2 that found a state over 0.1 eV lower (3% of a mean formation energy) in 6 of them, by at most 0.8 eV. The larger ones among them had had about 50 to 65 starts on PET-MAD, where later ones have 112."], "first_starts_that_became_something_else_on_PET-MAD": {"Mo(CH3C(O)CC(CH3)O)(acac)* + H*": 6, "MoO(CH3CCC(CH3)O)(acac)* + H*": 4, "MoH(CH3C(O)CC(CH3)O)(acac)*": 2, "Mo(CH3C(CH)O)(CH3CO)(acac)*": 1, "others": 4}, "formation_energy_eV": {"reaction": "Mo(solid) + 10 CH4(g) + 4 H2O(g) → Mo(acac)2* + 17 H2(g)", "rev-vdW-DF2": 5.39, "r²SCAN+rVV10": 6.2, "optB88-vdW": 5.29, "RPBE": 11.01, "range": "5.72 eV, 82% of their mean size (0.91 eV without RPBE)", "signs": "agree"}, "in_rev-vdW-DF2": {"bonded": "Mo to 4 Mo; C to 1 Mo (×6); H to 1 Mo (×4); C to 3 Mo (×2); O to 1 Mo (×4)", "bonds_to_the_slab_Å": {"Mo1–Mo(s)": [2.55, 2.55, 2.94, 2.94], "C2–Mo(s)": [2.66], "H5–Mo(s)": [2.08], "C6–Mo(s)": [2.6, 2.6, 2.65], "O7–Mo(s)": [2.15], "C8–Mo(s)": [2.27], "C10–Mo(s)": [2.48], "H12–Mo(s)": [2.16], "O15–Mo(s)": [2.14], "H19–Mo(s)": [2.17], "C20–Mo(s)": [2.48], "O21–Mo(s)": [2.14], "C22–Mo(s)": [2.27], "C24–Mo(s)": [2.6, 2.6, 2.66], "C25–Mo(s)": [2.66], "H26–Mo(s)": [2.08], "O29–Mo(s)": [2.15]}, "own_bonds_Å": {"C2–H5": 1.15, "C2–C6": 1.51, "Mo1–O7": 2.1, "C6–O7": 1.41, "C6–C8": 1.46, "C8–C10": 1.43, "C10–C11": 1.5, "Mo1–O15": 2.09, "C10–O15": 1.39, "C16–C20": 1.5, "Mo1–O21": 2.09, "C20–O21": 1.39, "C20–C22": 1.43, "C22–C24": 1.46, "C24–C25": 1.51, "C25–H26": 1.15, "Mo1–O29": 2.1, "C24–O29": 1.41}, "bader_charge_e": -2.24, "bader_charges_e": {"Mo1": 1.15, "C2": -0.02, "C6": 0.28, "O7": -1.09, "C8": -0.17, "C10": 0.34, "C11": -0.02, "O15": -1.11, "C16": -0.01, "C20": 0.34, "O21": -1.11, "C22": -0.17, "C24": 0.28, "C25": -0.03, "O29": -1.09}, "work_function_eV": {"clean": 4.84, "with_it": 3.71}, "d_band_centre_of_the_bonded_atoms_when_clean_eV": -0.2, "largest_move_of_a_slab_atom_Å": 0.14, "wavenumbers_cm-1": "46 57 96 107 118 134 169 181 183 198 202 230 239 247 258 259 269 274 275 278 291 313 313 349 355 370 379 427 428 441 445 533 535 543 555 615 620 674 675 793 799 821 829 922 923 967 968 1002 1003 1036 1037 1042 1043 1131 1132 1178 1180 1233 1236 1312 1313 1324 1326 1366 1367 1380 1381 1411 1412 1480 1482 1502 1502 2402 2407 2546 2555 2923 2925 2956 2956 3025 3027 3039 3039 3058 3061", "poses_and_their_eV_above_it_on_the_structures_mesh": [["Mo to 4 Mo; C to 1 Mo (×6); H to 1 Mo (×4); C to 3 Mo (×2); O to 1 Mo (×4)", 0.0], ["Mo to 4 Mo; C to 1 Mo (×6); O to 1 Mo (×4); H to 1 Mo (×2); C to 3 Mo", 0.01], ["Mo to 4 Mo; C to 2 Mo (×4); O to 1 Mo (×2); C to 1 Mo (×2); O to 2 Mo (×2)", 0.34], ["Mo to 3 Mo; C to 1 Mo (×5); O to 2 Mo (×2); C to 2 Mo (×2); O to 1 Mo (×2); H to 1 Mo", 0.41]], "structure_Å": "Mo1 0.00 0.00 1.96; C2 4.19 -1.32 2.73; H3 4.86 -0.77 3.42; H4 3.67 -2.13 3.27; H5 4.91 -1.88 2.04; C6 3.16 -0.40 2.11; O7 1.86 -0.94 2.19; C8 3.36 1.02 2.37; H9 4.28 1.30 2.89; C10 2.41 2.06 2.15; C11 2.68 3.42 2.73; H12 2.33 4.29 2.10; H13 2.07 3.55 3.64; H14 3.74 3.57 2.97; O15 1.04 1.81 2.10; C16 -2.68 -3.42 2.74; H17 -2.08 -3.55 3.65; H18 -3.74 -3.57 2.96; H19 -2.33 -4.29 2.11; C20 -2.41 -2.06 2.15; O21 -1.04 -1.81 2.10; C22 -3.36 -1.02 2.37; H23 -4.28 -1.30 2.89; C24 -3.16 0.40 2.12; C25 -4.19 1.32 2.73; H26 -4.89 1.91 2.04; H27 -4.87 0.77 3.40; H28 -3.67 2.12 3.29; O29 -1.86 0.94 2.19; Mo(s) -0.89 -1.37 0.01; Mo(s) -1.83 1.32 0.08; Mo(s) 1.83 -1.32 0.08; Mo(s) 0.90 1.37 0.01; Mo(s) 4.53 -1.29 0.09; Mo(s) 3.65 1.30 0.14; Mo(s) 2.74 3.88 0.02; Mo(s) -2.74 -3.89 0.01; Mo(s) -3.64 -1.31 0.14; Mo(s) -4.53 1.29 0.09"}, "run_times": ["a search for a fragment's poses with the learned potential PET-MAD (129 atoms): 1,182 s on 16 vCPUs (AMD EPYC).", "relaxations with a learned potential, and not DFT (129 atoms): 81 s on one shared H100.", "rev-vdW-DF2 relaxation of a slab, 5 runs (100 to 129 atoms): 112 to 3,898 s each on 16 vCPUs (AMD EPYC, Intel Xeon).", "rev-vdW-DF2 single point on a slab, with a search for lower electronic states, 2 runs (100 atoms): 64 to 610 s each on 16 vCPUs (AMD EPYC).", "r²SCAN+rVV10 single point on a slab, with a search for lower electronic states, 2 runs (100 to 129 atoms): 253 to 346 s each on 16 vCPUs (AMD EPYC).", "optB88-vdW single point on a slab, with a search for lower electronic states, 2 runs (100 to 129 atoms): 78 to 404 s each on 16 vCPUs (AMD EPYC, Intel Xeon).", "RPBE single point on a slab, with a search for lower electronic states, 2 runs (100 to 129 atoms): 63 to 259 s each on 16 vCPUs (AMD EPYC, Intel Xeon).", "a run of the DFT code that needed more memory (129 atoms): 551 s on 16 vCPUs (AMD EPYC).", "rev-vdW-DF2 single point on a slab, with a search for lower electronic states (129 atoms): 1,326 s on 32 vCPUs (Intel Xeon).", "rev-vdW-DF2 force constants of an adsorbate by finite differences in the DFT code, 5 runs (129 atoms): 1,456 to 3,077 s each on 16 vCPUs (AMD EPYC, Intel Xeon)."]}